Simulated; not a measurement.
{"formula": "Sr3Au2Ga3", "space_group": "Cmcm", "property": "orbital make-up of the electronic states", "method": {"name": "r²SCAN, with Löwdin's projections of the states", "program": "our DFT code", "known_error": "In our tests on 61 crystals, our DFT code and VASP agreed within 0.05 eV on a centre and 1 point on a share nine times in ten, but another choice of orbitals often changes a share by 10 to 60% of itself, and typically moves a centre by 0.1 eV, or by 0.3 for an early metal's d and 0.7 for a metal's p."}, "notes": ["Our DFT code projects the states on free atoms' orbitals, made orthogonal by Löwdin's method, and our own script averages over energy, so counts and shares are approximate.", "A shell's centre is the mean energy of the middle 80% of its filled states, over all its element's atoms, and its marks are the means around their 10% and 90% points. Its count includes its share of the bonds, so a formally empty shell has one too.", "Energies are from the Fermi level, and states are counted down to −12 eV, or −17 for Ga 4s and Ga 4p. A shell may have gaps between its marks, so its centre is a mean and needn't be a level. Weight in a distant band can pull a mark far out, and the centre too.", "Densities of states are of both spins, and are converged to about 5%, except beside narrow peaks and in dips. Those at the Fermi level are averaged over about 0.1 eV, so beside a steep edge they take in its tail.", "The rest of the states lies in shells that aren't named, such as most elements' outer s, or in no orbital, as between the atoms. Most metals' empty p shells aren't projected on, so their neighbours' counts and shares take in part of that weight.", "The empty d shell of Sr is projected on for the shares, and not for the counts.", "The d shell of Sr is wide enough to take in part of the neighbours' states, so its weight at the Fermi level can be too high.", "These states are calculated without spin–orbit coupling, which would split Au 5d."], "structure": {"cell": {"a": 4.495, "b": 11.662, "c": 16.448}, "sites": [["Sr", "4c", 0, 0.0674, 0.25], ["Sr", "8f", 0, 0.3546, 0.0934], ["Au", "8f", 0, 0.3535, 0.6175], ["Ga", "4c", 0, 0.7776, 0.25], ["Ga", "8f", 0, 0.0739, 0.0531]], "relaxed_in": "r²SCAN", "starting_structure": "a calculated one from the Alexandria database"}, "values": {"filled_shells": {"Au 5d": {"electrons_per_atom": 9.7, "centre_eV": -4.81, "lower_mark_eV": -5.5, "upper_mark_eV": -4.2}, "Ga 4s": {"electrons_per_atom": 1.5, "centre_eV": -6.09, "lower_mark_eV": -8.1, "upper_mark_eV": -2.1}, "Ga 4p": {"electrons_per_atom": 2.8, "centre_eV": -1.88, "lower_mark_eV": -5.4, "upper_mark_eV": -0.2}}, "states_at_the_fermi_level_per_eV_per_atom": 0.73, "mean_states_per_eV_per_atom_in_ranges_from_the_fermi_level": {"−1.5 to 0 eV": 0.53, "−0.3 to 0 eV": 0.7, "0 to 0.3 eV": 0.62, "0 to 1.5 eV": 0.51}, "shares_at_the_fermi_level_percent": {"Ga 4p": 58, "Sr 4d": 28, "Au 5d": 4, "Ga 4s": 1, "the rest": 9}, "states_at_the_fermi_level_per_eV_per_atom_of_its_element": {"Sr 4d": 0.55, "Au 5d": 0.11, "Ga 4s": 0.029, "Ga 4p": 1.13}}, "ground_state": {"method": "r²SCAN", "program": "our DFT code", "energy_above_hull_meV_per_atom": 64, "magnetic_order": "none"}, "notes_on_the_results": {"notes": ["Within 1.5 eV of the Fermi level the density of states, per eV and atom and averaged over about 0.1 eV, is highest (0.74) at −0.10 eV. Within 1.5 eV of the Fermi level it is lowest (0.34) at −1.45 eV."]}, "run_times": {"this_property": ["Our DFT code, r²SCAN single point with density of states, 2 runs (16 atoms, 243 k-points, 1,024-point k-mesh for the density of states): 77 to 80 s each on 16 vCPUs (AMD EPYC).", "Of these, the runs added for the analysis of the shells (methods run: r²SCAN) used 21 vCPU-minutes.", "Of these, the runs added for the analysis of the Fermi level (methods run: r²SCAN) used 21 vCPU-minutes.", "A calculation may also rest on runs that weren't added for it."]}}